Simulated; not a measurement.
{"formula": "Cu2AlSeS2", "space_group": "Cc", "property": "relaxed structure and formation energy", "method": {"name": "r²SCAN", "program": "dft", "known_error": "On compounds other than oxides and halides in our tests, it missed measured formation enthalpies by 0.06 eV per atom and volumes by 1.6% on average. Its competing phases and elements may have used any of our builds. Put on one zero, their energies agreed within 0.13 meV per atom in nine of ten, but about one magnetic run in fifty ended in another state."}, "notes": ["A learned potential took the relaxation's first steps, and DFT finished it. No distortion of lower symmetry was looked for, except any that an order of spins or orbitals brings, so the crystal may be unstable against one.", "The hull is built from a list of measured and predicted phases of these elements, in the same method. Most of those were relaxed by a learned potential and then loosely by DFT, which in a few left the potential's cell as it was.", "In our tests the cohesive energies of 22 transition metals missed by 0.4 eV per atom on average, and a compound carries its elements' errors in proportion.", "The states at the Fermi level are averaged over about 0.1 eV.", "A label such as Cu1 counts that element's sites, in the structure's order.", "The formation energy is relative to fcc Cu, fcc Al, trigonal Se and orthorhombic S₈.", "Our list of phases has no other structure of this formula, so none was compared."], "values": {"formation_energy_eV_per_atom": -0.681, "energy_above_hull_meV_per_atom": 34, "cohesive_energy_eV_per_atom": 3.98, "band_gap_eV": 0.0, "states_at_fermi_level_per_eV_per_atom": 0.55, "unenhanced_sommerfeld_coefficient_mJ_per_K2_per_mol_of_atoms": 1.29, "density_g_per_cm3": 4.31, "volume_Å3_per_atom": 19.1, "magnetic_order": "none", "dimensions_of_bonding": 3, "is_polar": true, "nearest_neighbours_Å": {"Al–S": 2.25, "Cu–S": 2.25, "Al–Se": 2.41}, "neighbours": {"Cu1": "3 S (1 at 2.25 and 2 at 2.26 Å) and 1 Se at 2.47 Å [CuS₃Se tetrahedron, angles 105 to 114°]", "Cu2": "3 S (1 at 2.26 and 2 at 2.27 Å) and 1 Se at 2.45 Å [CuS₃Se tetrahedron, angles 105 to 113°]", "Al": "2 S at 2.25 and 2.26 Å and 2 Se at 2.41 Å [AlS₂Se₂ tetrahedron, angles 104 to 115°]", "Se": "2 Al at 2.41 Å and 2 Cu at 2.45 and 2.47 Å", "S1": "1 Al at 2.26 Å and 3 Cu (2 at 2.26 and 1 at 2.27 Å)", "S2": "1 Al at 2.25 Å and 3 Cu (1 at 2.25, 1 at 2.26 and 1 at 2.27 Å)"}, "shortest_distances_of_other_pairs_Å": {"Cu–Al": 3.54, "Cu–Cu": 3.65, "Al–Al": 3.86}, "lowest_mixture_of_other_formulas": [{"formula": "CuAlS2", "space_group": "I-42d", "share_of_atoms": 0.667, "formation_energy_eV_per_atom": -0.971, "structure_is_from": "the Materials Project"}, {"formula": "CuSe", "space_group": "P-3m1", "share_of_atoms": 0.333, "formation_energy_eV_per_atom": -0.203, "structure_is_from": "our own calculations"}], "energy_above_that_mixture_meV_per_atom": 34}, "structure": {"cell": {"a": 6.574, "b": 11.322, "c": 6.531, "beta": 109.45}, "sites": [["Cu", "4a", 0, 0.0823, 0], ["Cu", "4a", 0.0384, 0.2405, 0.504], ["Al", "4a", 0.0403, 0.4087, 0.025], ["Se", "4a", 0.3984, 0.0852, 0.1345], ["S", "4a", 0.4035, 0.2519, 0.6369], ["S", "4a", 0.4025, 0.4157, 0.1349]], "relaxed_in": "r²SCAN", "before_relaxation": {"source": "a calculated one from the Open Quantum Materials Database", "space_group": "Cc", "cell": {"a": 6.608, "b": 11.408, "c": 6.579, "beta": 109.41}, "sites": [["Cu", "4a", 0, 0.0825, 0], ["Cu", "4a", 0.0363, 0.2418, 0.5023], ["Al", "4a", 0.042, 0.4084, 0.026], ["Se", "4a", 0.3982, 0.0848, 0.1347], ["S", "4a", 0.4021, 0.2518, 0.6356], ["S", "4a", 0.4045, 0.4152, 0.1349]]}}, "notes_on_the_results": {"notes": ["Through its 1 Se and 3 S, each Cu shares corners with 7 Cu (Cu–S/Se–Cu 107 to 114°) and 5 Al. Through its 2 Se and 2 S, Al shares corners with 10 Cu and 2 Al (Al–Se–Al 107°).", "No lower state came from starting with parallel or opposed spins."]}, "run_times": {"relaxation_and_ground_state": ["The learned potential PET-MAD, first guess at the structure, which DFT may not use (12 atoms): 10 s on 4 vCPUs (Intel Xeon).", "r²SCAN single point, 2 runs (12 atoms): 29 s (160 k-points, light settings) and 44 s (36 k-points, spin-polarised) on 4 vCPUs (AMD EPYC).", "r²SCAN single point, 9 runs: from 14 s (12 atoms, 160 k-points, spin-polarised, light settings) to 27 s (24 atoms, 80 k-points, spin-polarised, light settings) on 16 vCPUs (AMD EPYC), summing to 3.1 min.", "r²SCAN relaxation (12 atoms, 192 k-points, 4 steps): 22 s on 16 vCPUs (AMD EPYC).", "r²SCAN single point with band energies (12 atoms, 6×6×6 k-mesh, bands at 282 k-points): 36 s on 16 vCPUs (AMD EPYC).", "Together these used 71 vCPU-minutes."]}}